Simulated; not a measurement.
{"formula": "YTe2", "space_group": "Immm", "property": "plasma frequency and Fermi velocity", "method": {"name": "r²SCAN+rVV10", "program": "Our DFT code and BoltzTraP2 26.3.1", "known_error": "In our tests on 28 metals, its plasma frequencies missed the measured ones by 13% in the median and were mostly too high, most of all in the magnets Fe and FeSn, at 1.7 and 2.6 times the measured."}, "notes": ["BoltzTraP2 interpolated the bands from 485 irreducible k-points. The sums over the Fermi surface are at 300 K, without spin–orbit coupling. The plasma frequency is Drude's, unscreened. All electrons are taken to have one mean free path λ, which isn't calculated. Correlations that make electrons heavier are left out."], "structure": {"cell": {"a": 4.217, "b": 5.999, "c": 14.413}, "sites": [["Y", "4i", 0, 0, 0.3614], ["Te", "4g", 0, 0.2506, 0], ["Te", "4j", 0.5, 0, 0.2097]], "relaxed_in": "r²SCAN+rVV10", "starting_structure": "a calculated one from the Alexandria database"}, "values": {"plasma_frequency_eV": 3.86, "rms_fermi_velocity_1e5_m_per_s": 7.45, "resistivity_times_mean_free_path_1e-16_ohm_m2": 30.6, "lowest_plasma_frequency_eV": 0.85, "highest_plasma_frequency_eV": 6.29, "resistivity_times_mean_free_path_along_best_axis_1e-16_ohm_m2": 14.0, "resistivity_times_mean_free_path_along_worst_axis_1e-16_ohm_m2": 256}, "ground_state": {"method": "r²SCAN+rVV10", "program": "our DFT code", "energy_above_hull_meV_per_atom": 21, "magnetic_order": "none"}, "notes_on_the_results": {"notes": ["The plasma frequency is 6.29 eV along b, 2.13 along a and 0.85 along c, with a root mean square of 3.86. On their own k-mesh, these sums have 0.31 states per eV and atom at the Fermi level.", "The resistivity times λ is 14.0 × 10⁻¹⁶ Ω m² along b, 43.8 along a and 256 along c, with a harmonic mean of 30.6.", "The remaining notes are on the crystal's structure and ground state.", "Only estimates put some other structures of this formula higher, so one may still be lower. They rest on stored DFT results in our DFT code's r²SCAN and VASP's r²SCAN+rVV10, shifted by a fit to the scale of our DFT code's r²SCAN+rVV10. Only the shift depends on structures that a learned potential relaxed."]}, "run_times": {"this_property": ["Our DFT code, r²SCAN+rVV10 single point with band energies (6 atoms, 240 k-points, bands at 77 k-points): 15 s on 4 vCPUs (AMD EPYC).", "Our DFT code, r²SCAN+rVV10 single point with band energies, 4 runs (6 atoms, 240 k-points): from 7 s (bands at 221 k-points) to 12 s (bands at 320 k-points) on 16 vCPUs (AMD EPYC), summing to 39 s.", "BoltzTraP2, band interpolation and Boltzmann transport, 3 runs (6 atoms, 5 bands): from 5 s (77 irreducible k-points) to 6 s (485 irreducible k-points) on 4 vCPUs (AMD EPYC), summing to 17 s.", "Together these used 13 vCPU-minutes."]}}